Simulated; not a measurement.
{"formula": "CsAl(NH2)4", "space_group": "P4/n", "property": "phonon spectrum", "method": {"name": "harmonic phonons by finite displacements in r²SCAN+rVV10", "program": "The DFT code for the forces and phonopy 4.13 for the interpolation, with our own scripts for the force constants and sums", "known_error": "In our tests of r²SCAN on insulators without moments, the highest optical frequency at Γ, without any longitudinal shift, was typically 1.3% from the measured one (91 crystals) and the entropy at 298 K 1.2% (62), with nine in ten within about 6 and 4%, but one soft polar mode was 30% too low."}, "notes": ["The force constants are from frozen waves at 6 distinct wavevectors, on a superlattice that is at least 10 Å across.", "The LO–TO splitting is from Born charges and ε∞ found by perturbation theory with r²SCAN.", "The sums over the modes are given whether or not the crystal survives to each temperature, and leave out anharmonicity and thermal expansion.", "An instability between the calculated wavevectors could be missed, as could a weak one to a uniform strain.", "The Debye temperature is that of a Debye spectrum with the same mean frequency, and can lie far from the usual one, which rests on the sound waves.", "The dispersion's lines are in the reciprocal axes of the conventional cell, and run from Γ up to the wave that doubles the primitive cell. A point with * is interpolated, which is least sure for the lowest branches, and can make a real mode imaginary. At ζ = 0 the longitudinal modes have their shift for that direction.", "The remaining notes are on the crystal's structure and ground state.", "The gap in r²SCAN+rVV10 is typically 20 to 30% too narrow, by our tests."], "values": {"has_imaginary_modes": false, "highest_frequency_cm-1": 3561, "optical_frequencies_at_gamma_cm-1": [50, 50, 50, 77, 87, 90, 90, 107, 113, 116, 116, 123, 123, 135, 135, 180, 189, 226, 259, 278, 278, 279, 279, 298, 303, 404, 428, 449, 449, 462, 462, 493, 508, 536, 566, 572, 572, 578, 578, 593, 601, 625, 636, 650, 650, 679, 679, 705, 718, 722, 722, 730, 740, 740, 744, 754, 813, 1561, 1561, 1566, 1577, 1582, 1583, 1583, 1614, 3458, 3463, 3464, 3464, 3466, 3467, 3467, 3475, 3553, 3554, 3554, 3554, 3557, 3558, 3558, 3561], "frequencies_at_zone_boundary_cm-1": {"A": [36, 36, 51, 51, 57, 57, 95, 95, 103, 103, 107, 107, 119, 119, 125, 125, 127, 127, 172, 172, 244, 244, 267, 267, 278, 278, 294, 294, 443, 443, 483, 483, 488, 488, 506, 506, 542, 542, 542, 542, 597, 597, 606, 606, 610, 610, 655, 655, 674, 674, 686, 686, 723, 723, 731, 731, 740, 740, 808, 808, 1568, 1568, 1573, 1573, 1586, 1586, 1598, 1598, 3460, 3460, 3462, 3462, 3470, 3470, 3472, 3472, 3553, 3553, 3554, 3554, 3557, 3557, 3559, 3559], "X": [40, 40, 44, 44, 57, 57, 77, 77, 91, 91, 103, 103, 112, 112, 134, 134, 147, 147, 183, 183, 243, 243, 281, 281, 289, 289, 301, 301, 412, 412, 460, 460, 470, 470, 520, 520, 532, 532, 568, 568, 584, 584, 599, 599, 623, 623, 661, 661, 677, 677, 705, 705, 735, 735, 739, 739, 751, 751, 783, 783, 1561, 1561, 1568, 1568, 1581, 1581, 1604, 1604, 3459, 3459, 3465, 3465, 3466, 3466, 3470, 3470, 3555, 3555, 3556, 3556, 3556, 3556, 3560, 3560], "Z": [40, 46, 46, 54, 55, 55, 94, 94, 95, 95, 105, 114, 116, 116, 118, 120, 120, 143, 180, 181, 241, 247, 269, 269, 269, 280, 280, 286, 434, 459, 459, 466, 499, 499, 510, 517, 524, 538, 574, 574, 576, 576, 579, 601, 620, 658, 658, 664, 670, 670, 694, 703, 710, 712, 712, 725, 725, 744, 791, 843, 1565, 1567, 1567, 1578, 1578, 1589, 1601, 1602, 3459, 3463, 3464, 3464, 3465, 3468, 3468, 3477, 3554, 3554, 3554, 3554, 3558, 3558, 3558, 3559], "R": [40, 40, 48, 48, 58, 58, 91, 91, 103, 103, 111, 111, 113, 113, 121, 121, 130, 130, 176, 176, 244, 244, 267, 267, 280, 280, 289, 289, 444, 444, 478, 478, 487, 487, 512, 512, 528, 528, 562, 562, 580, 580, 606, 606, 624, 624, 663, 663, 672, 672, 700, 700, 705, 705, 726, 726, 738, 738, 813, 813, 1566, 1566, 1573, 1573, 1585, 1585, 1600, 1600, 3459, 3459, 3466, 3466, 3466, 3466, 3472, 3472, 3555, 3555, 3555, 3555, 3557, 3557, 3557, 3557], "M": [50, 50, 54, 54, 62, 62, 74, 74, 76, 76, 103, 103, 121, 121, 135, 135, 145, 145, 177, 177, 246, 246, 277, 277, 292, 292, 301, 301, 410, 410, 460, 460, 483, 483, 522, 522, 530, 530, 552, 552, 578, 578, 609, 609, 614, 614, 654, 654, 674, 674, 699, 699, 741, 741, 742, 742, 764, 764, 778, 778, 1561, 1561, 1564, 1564, 1588, 1588, 1602, 1602, 3460, 3460, 3462, 3462, 3470, 3470, 3470, 3470, 3553, 3553, 3554, 3554, 3558, 3558, 3560, 3560]}, "dispersion_cm-1": {"(ζ, 0, 0)": {"ζ = 0": [0, 0, 0, 50, 50, 50, 77, 87, 90, 102, 107, 113, 116, 116, 123, 135, 135, 167, 181, 189, 226, 259, 278, 278, 279, 298, 301, 303, 404, 428, 449, 462, 462, 478, 493, 508, 536, 566, 572, 577, 577, 584, 593, 601, 625, 636, 650, 665, 679, 679, 705, 718, 722, 730, 740, 740, 744, 747, 754, 813, 1561, 1565, 1566, 1577, 1582, 1583, 1583, 1614, 3458, 3463, 3464, 3464, 3466, 3467, 3468, 3475, 3553, 3554, 3554, 3557, 3558, 3558, 3559, 3561], "ζ = 1/4*": [24, 24, 39, 49, 50, 54, 77, 83, 91, 98, 100, 111, 112, 117, 128, 135, 138, 161, 181, 187, 231, 254, 280, 281, 282, 297, 299, 302, 406, 421, 455, 461, 466, 473, 503, 514, 531, 556, 569, 573, 580, 585, 595, 602, 622, 630, 654, 669, 672, 679, 704, 711, 728, 733, 739, 743, 747, 749, 762, 804, 1561, 1564, 1566, 1573, 1578, 1582, 1594, 1612, 3458, 3461, 3464, 3465, 3467, 3468, 3468, 3473, 3554, 3554, 3555, 3556, 3557, 3557, 3559, 3561], "ζ = 1/2": [40, 40, 44, 44, 57, 57, 77, 77, 91, 91, 103, 103, 112, 112, 134, 134, 147, 147, 183, 183, 243, 243, 281, 281, 289, 289, 301, 301, 412, 412, 460, 460, 470, 470, 520, 520, 532, 532, 568, 568, 584, 584, 599, 599, 623, 623, 661, 661, 677, 677, 705, 705, 735, 735, 739, 739, 751, 751, 783, 783, 1561, 1561, 1568, 1568, 1581, 1581, 1604, 1604, 3459, 3459, 3465, 3465, 3466, 3466, 3470, 3470, 3555, 3555, 3556, 3556, 3556, 3556, 3560, 3560]}, "(ζ, ζ, 0)": {"ζ = 0": [0, 0, 0, 50, 50, 50, 77, 87, 90, 102, 107, 113, 116, 116, 123, 135, 135, 167, 181, 189, 226, 259, 278, 278, 279, 298, 301, 303, 404, 428, 449, 462, 462, 478, 493, 508, 536, 566, 572, 577, 577, 584, 593, 601, 625, 636, 650, 665, 679, 679, 705, 718, 722, 730, 740, 740, 744, 747, 754, 813, 1561, 1565, 1566, 1577, 1582, 1583, 1583, 1614, 3458, 3463, 3464, 3464, 3466, 3467, 3468, 3475, 3553, 3554, 3554, 3557, 3558, 3558, 3559, 3561], "ζ = 1/4*": [30, 33, 50, 50, 51, 55, 76, 79, 88, 94, 98, 106, 114, 122, 131, 135, 142, 151, 181, 184, 235, 252, 279, 280, 285, 295, 300, 302, 406, 418, 461, 462, 469, 473, 507, 516, 531, 545, 567, 571, 579, 580, 597, 605, 619, 627, 657, 666, 668, 677, 703, 707, 734, 735, 741, 741, 752, 752, 768, 797, 1561, 1563, 1565, 1569, 1581, 1585, 1596, 1609, 3459, 3461, 3463, 3465, 3467, 3468, 3468, 3473, 3553, 3554, 3555, 3556, 3556, 3558, 3560, 3560], "ζ = 1/2": [50, 50, 54, 54, 62, 62, 74, 74, 76, 76, 103, 103, 121, 121, 135, 135, 145, 145, 177, 177, 246, 246, 277, 277, 292, 292, 301, 301, 410, 410, 460, 460, 483, 483, 522, 522, 530, 530, 552, 552, 578, 578, 609, 609, 614, 614, 654, 654, 674, 674, 699, 699, 741, 741, 742, 742, 764, 764, 778, 778, 1561, 1561, 1564, 1564, 1588, 1588, 1602, 1602, 3460, 3460, 3462, 3462, 3470, 3470, 3470, 3470, 3553, 3553, 3554, 3554, 3558, 3558, 3560, 3560]}, "(0, 0, ζ)": {"ζ = 0": [0, 0, 0, 50, 50, 50, 87, 88, 90, 90, 107, 113, 116, 116, 123, 123, 135, 135, 181, 204, 226, 259, 278, 278, 279, 279, 298, 306, 404, 428, 449, 449, 462, 462, 493, 536, 536, 566, 572, 572, 577, 577, 593, 601, 630, 636, 650, 650, 679, 679, 705, 722, 722, 725, 730, 740, 740, 744, 754, 849, 1561, 1561, 1569, 1577, 1582, 1583, 1583, 1614, 3458, 3464, 3464, 3464, 3466, 3467, 3467, 3475, 3553, 3554, 3554, 3554, 3558, 3558, 3559, 3561], "ζ = 1/4*": [33, 33, 42, 49, 52, 52, 90, 90, 96, 96, 106, 106, 114, 118, 118, 127, 130, 130, 179, 194, 236, 255, 269, 269, 282, 285, 285, 295, 419, 447, 452, 452, 483, 483, 499, 528, 529, 556, 573, 573, 578, 578, 586, 601, 621, 652, 652, 654, 676, 676, 705, 705, 710, 717, 717, 733, 733, 755, 777, 845, 1563, 1563, 1569, 1577, 1581, 1581, 1595, 1610, 3458, 3463, 3464, 3464, 3466, 3467, 3467, 3476, 3553, 3554, 3554, 3554, 3558, 3558, 3559, 3560], "ζ = 1/2": [40, 46, 46, 54, 55, 55, 94, 94, 95, 95, 105, 114, 116, 116, 118, 120, 120, 143, 180, 181, 241, 247, 269, 269, 269, 280, 280, 286, 434, 459, 459, 466, 499, 499, 510, 517, 524, 538, 574, 574, 576, 576, 579, 601, 620, 658, 658, 664, 670, 670, 694, 703, 710, 712, 712, 725, 725, 744, 791, 843, 1565, 1567, 1567, 1578, 1578, 1589, 1601, 1602, 3459, 3463, 3464, 3464, 3465, 3468, 3468, 3477, 3554, 3554, 3554, 3554, 3558, 3558, 3558, 3559]}}, "density_of_states": {"bin_width_cm-1": 200, "percent_of_modes": [24, 10, 17, 20, 1, 0, 0, 8, 1, 0, 0, 0, 0, 0, 0, 0, 0, 19]}, "mean_frequency_cm-1": 1103, "mean_frequency_by_element_cm-1": {"Cs": 56, "Al": 426, "N": 477, "H": 1631}, "debye_temperature_of_the_mean_frequency_K": 2116, "widest_gap_cm-1": 1844, "branch_groups": [{"branches": 6, "range_cm-1": [0, 62], "kinetic_energy_percent": {"Cs": 86}}, {"branches": 14, "range_cm-1": [74, 204], "kinetic_energy_percent": {"N": 76, "Al": 12}}, {"branches": 8, "range_cm-1": [226, 306], "kinetic_energy_percent": {"N": 58, "H": 26, "Al": 16}}, {"branches": 32, "range_cm-1": [404, 849], "kinetic_energy_percent": {"H": 71, "N": 20}}, {"branches": 8, "range_cm-1": [1560, 1614], "kinetic_energy_percent": {"H": 91}}, {"branches": 8, "range_cm-1": [3458, 3477], "kinetic_energy_percent": {"H": 96}}, {"branches": 8, "range_cm-1": [3553, 3561], "kinetic_energy_percent": {"H": 92}}], "zero_point_energy_meV_per_atom": 205.1, "vibrational_free_energy_meV_per_atom": {"50 K": 205, "100 K": 203, "200 K": 194, "298 K": 181, "600 K": 116, "1000 K": -10}, "vibrational_entropy_J_per_K_mol_atoms": {"50 K": 2.1, "100 K": 5.3, "200 K": 10.6, "298 K": 15.1, "600 K": 25.6, "1000 K": 35.0}, "isochoric_heat_capacity_J_per_K_mol_atoms": {"50 K": 3.3, "100 K": 5.9, "200 K": 9.9, "298 K": 12.8, "600 K": 17.0, "1000 K": 19.5}, "isochoric_specific_heat_at_298_K_J_per_g_K": 0.798, "mean_on_site_force_constant_N_per_m": {"Cs": 35, "Al": 412, "N": 609, "H": 261}, "rms_displacement_along_one_axis_at_298_K_Å": {"Cs": 0.158, "Al": 0.123, "N": 0.166, "H": 0.205}, "rms_displacement_along_one_axis_at_0_K_Å": {"Cs": 0.051, "Al": 0.056, "N": 0.081, "H": 0.151}, "rms_displacement_by_axis_at_298_K_Å": {"Cs": {"c": 0.177, "perpendicular to c": 0.148}, "Al": {"c": 0.126, "perpendicular to c": 0.121}, "N": {"c": 0.153, "perpendicular to c": 0.172}, "H": {"c": 0.195, "perpendicular to c": 0.21}}}, "structure": {"origin_choice": 2, "cell": {"a": 7.392, "c": 5.208}, "sites": [["Cs", "2c", 0.25, 0.25, 0.2486], ["Al", "2a", 0.25, 0.75, 0], ["N", "8g", 0.0763, 0.6696, 0.2284], ["H", "8g", 0.0341, 0.4101, 0.7958], ["H", "8g", 0.0702, 0.7279, 0.4043]], "relaxed_in": "r²SCAN+rVV10", "starting_structure": "a calculated one from the Materials Project"}, "ground_state": {"method": "r²SCAN+rVV10", "program": "dft", "energy_above_hull_meV_per_atom": 0, "magnetic_order": "none"}, "notes_on_the_results": {"notes": ["The optical frequencies at Γ are without the shift of the longitudinal modes, which takes none above the highest.", "The zone's boundary is listed only where a wave doubles the cell. The softest mode there has 93% of its kinetic energy on Cs, and moves the atoms mostly along c. Cs moves furthest."]}, "run_times": {"this_property": ["r²SCAN+rVV10 single point (28 atoms, 64 k-points): 16 s on 4 vCPUs (AMD EPYC).", "r²SCAN+rVV10 single point, 100 runs: from 8 s (28 atoms, 64 k-points) to 27 s (56 atoms, 32 k-points) on 16 vCPUs (AMD EPYC), summing to 25 min.", "r²SCAN DFPT permittivity and Born charges with their ground state (28 atoms, 45 k-points, further k-points of its own for the field's response): 12 s on 16 vCPUs (AMD EPYC).", "phonopy, phonon spectrum and thermal properties from given force constants (28 atoms): 6 s on 4 vCPUs (AMD EPYC).", "phonopy, phonon density of states from given force constants (28 atoms): 3 s on 4 vCPUs (AMD EPYC).", "phonopy, phonon dispersion from given force constants (28 atoms): 1 s on 4 vCPUs (AMD EPYC).", "Together these used 6.9 vCPU-hours."]}}